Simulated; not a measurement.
{"formula": "Ti2RuB2", "space_group": "P4/mbm", "property": "relaxed structure and formation energy", "method": {"name": "r²SCAN", "program": "dft", "known_error": "On alloys and other crystals with few anions or none in our tests, it missed measured formation enthalpies by 0.05 eV per atom and volumes by 1.5% on average. Its competing phases and elements may have used any of our builds. Put on one zero, their energies agreed within 0.13 meV per atom in nine of ten, but about one magnetic run in fifty ended in another state."}, "notes": ["A learned potential took the relaxation's first steps, and DFT finished it. No distortion of lower symmetry was looked for, except any that an order of spins or orbitals brings, so the crystal may be unstable against one.", "The hull is built from a list of measured and predicted phases of these elements, in the same method. Most of those were relaxed by a learned potential and then loosely by DFT, which in a few left the potential's cell as it was.", "In our tests the cohesive energies of 22 transition metals missed by 0.4 eV per atom on average, and a compound carries its elements' errors in proportion.", "The states at the Fermi level are averaged over about 0.1 eV.", "Our list of phases has no other structure of this formula, so none was compared."], "values": {"formation_energy_eV_per_atom": -0.956, "energy_above_hull_meV_per_atom": 48, "cohesive_energy_eV_per_atom": 6.57, "band_gap_eV": 0.0, "states_at_fermi_level_per_eV_per_atom": 0.17, "unenhanced_sommerfeld_coefficient_mJ_per_K2_per_mol_of_atoms": 0.39, "density_g_per_cm3": 6.67, "volume_Å3_per_atom": 10.88, "magnetic_order": "none", "dimensions_of_bonding": 3, "is_polar": false, "nearest_neighbours_Å": {"B–B": 1.81, "Ti–B": 2.35, "Ru–B": 2.37}, "neighbours": {"Ti": "6 B (4 at 2.35 and 2 at 2.37 Å), 4 Ru at 2.68 Å and 7 Ti (1 at 2.94, 4 at 3.04 and 2 at 3.18 Å)", "Ru": "4 B at 2.37 Å, 8 Ti at 2.68 Å and 2 Ru at 3.18 Å", "B": "1 B at 1.81 Å, 6 Ti (4 at 2.35 and 2 at 2.37 Å) and 2 Ru at 2.37 Å"}, "lowest_mixture_of_other_formulas": [{"formula": "TiB2", "space_group": "P6/mmm", "share_of_atoms": 0.6, "formation_energy_eV_per_atom": -1.115, "structure_is_from": "the Materials Project"}, {"formula": "TiRu", "space_group": "Pm-3m", "share_of_atoms": 0.4, "formation_energy_eV_per_atom": -0.839, "structure_is_from": "the Materials Project"}], "energy_above_that_mixture_meV_per_atom": 48}, "structure": {"cell": {"a": 5.848, "c": 3.182}, "sites": [["Ti", "4g", 0.1777, 0.6777, 0], ["Ru", "2b", 0, 0, 0.5], ["B", "4h", 0.3908, 0.8908, 0.5]], "relaxed_in": "r²SCAN", "before_relaxation": {"source": "a calculated one from the Alexandria database", "space_group": "P4/mbm", "cell": {"a": 5.872, "c": 3.196}, "sites": [["Ti", "4g", 0.1774, 0.6774, 0], ["Ru", "2b", 0, 0, 0.5], ["B", "4h", 0.3908, 0.8908, 0.5]]}}, "notes_on_the_results": {"notes": ["The formation energy is relative to ω-Ti (lower in r²SCAN than its usual form), hcp Ru and α-rhombohedral B.", "No lower state came from starting with parallel spins.", "It has no gap, as the valence and conduction bands overlap, by at least 0.53 eV."]}, "run_times": {"relaxation_and_ground_state": ["The learned potential PET-MAD, first guess at the structure, which DFT may not use (10 atoms): 11 s on 4 vCPUs (Intel Xeon).", "r²SCAN single point, 5 runs (10 atoms): from 4 s (80 k-points, spin-polarised) to 7 s (300 k-points, spin-polarised, light settings) on 4 vCPUs (AMD EPYC), summing to 28 s.", "r²SCAN relaxation (10 atoms, 350 k-points, 5 steps): 7 s on 4 vCPUs (AMD EPYC).", "r²SCAN single point with band energies, 2 runs (10 atoms, 384 k-points): 6 s (bands at 190 k-points) and 9 s (bands at 620 k-points) on 16 vCPUs (AMD EPYC).", "r²SCAN single point with band energies, 2 runs (10 atoms, 384 k-points): 5 s (bands at 20 k-points) and 5 s (bands at 25 k-points) on 4 vCPUs (AMD EPYC).", "Together these used 7.7 vCPU-minutes."]}}